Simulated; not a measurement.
{"formula": "TaVRhPt", "space_group": "Pmmm", "property": "magnetic ground state among collinear orders", "method": {"name": "r²SCAN", "program": "dft", "known_error": "On metals of V to Ni other than oxides and halides in our tests, it told rightly whether a magnet has a net moment or is an antiferromagnet in 82 of 96, made strong magnets' net moments 14% too large on average, and gave moments to 13 of 22 that have no magnetic order. Its competing phases and elements may have used any of our builds. Put on one zero, their energies agreed within 0.13 meV per atom in nine of ten, but about one magnetic run in fifty ended in another state."}, "notes": ["The moments are spins alone, and a site's is that within a sphere whose radius is about 0.4 of its atom's shortest bond.", "The values with spin–orbit coupling rest on a further run, with no atom moved and the spins started along c. All the others leave it out.", "Plain r²SCAN's moments in the antiferromagnetic metals that we tested were about right where the measured ones are large, but 1 to 2 μB too high where those are about 2 μB or less. Plain r²SCAN also gives moments, small or large, to many metals that have no magnetic order."], "caution": "Some of these results are doubtful; see the notes after them.", "values": {"magnetic_order": "antiferromagnetic", "kind_of_order_is_decided_in_this_method": true, "net_moment_μB_per_formula_unit": 0.0, "site_moments_μB": {"V": [1.4, -1.4], "Pt": [0.03, -0.03, 0.0]}, "with_spin_orbit": {"sizes_of_spin_moments_μB": {"V": 1.4}}, "without_it_on_the_same_k_points": {"sizes_of_spin_moments_μB": {"V": 1.39}}, "list_of_orders": [{"order": "the ground state's order (spins opposed in none of the V–V pairs at 3.87 Å, half at 3.89 Å and all at 3.94 Å)", "energy_meV_per_magnetic_atom": -48}, {"order": "spins opposed in all of the V–V pairs at 3.87 Å, half at 3.89 Å and none at 3.94 Å", "energy_meV_per_magnetic_atom": -45}, {"order": "spins opposed in none of the V–V pairs at 3.87 Å, all at 3.89 Å and all at 3.94 Å", "energy_meV_per_magnetic_atom": -44}, {"order": "spins opposed in all of the V–V pairs at 3.87 Å, all at 3.89 Å and none at 3.94 Å", "energy_meV_per_magnetic_atom": -41}, {"order": "parallel spins (0.4 μB on V)", "energy_meV_per_magnetic_atom": 0}]}, "structure": {"cell": {"a": 3.888, "b": 3.882, "c": 3.96}, "sites": [["Ta", "1a", 0, 0, 0], ["V", "1d", 0.5, 0, 0.5], ["Rh", "1f", 0.5, 0.5, 0], ["Pt", "1g", 0, 0.5, 0.5]], "relaxed_in": "r²SCAN", "starting_structure": "a calculated one from the Alexandria database"}, "ground_state": {"method": "r²SCAN", "program": "dft", "energy_above_hull_meV_per_atom": 10}, "notes_on_the_results": {"notes": ["By their coarse meshes of k-points, the list's energies can be several meV off.", "Spins are opposed in 1/4 of the V–V pairs at 3.88 Å and in all at 3.96 Å. The spins form (012) layers 1.8 Å apart, two up and two down.", "This is the lowest state found from 12 collinear starts. The list's distances and energies, per V, are from rougher runs with fewer k-points, on the structure relaxed from parallel spins. With the two compared states relaxed and with the full k-points, this state lies 53 meV per V below parallel spins. The list leaves out further states, from −38 up."]}}